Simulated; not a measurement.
{"formula": "Mg3Au2Sn", "space_group": "P4/mmm", "property": "plasma frequency and Fermi velocity", "method": {"name": "r²SCAN", "program": "The DFT code and BoltzTraP2 26.3.1", "known_error": "In our tests on 28 metals, its plasma frequencies missed the measured ones by 13% in the median and were mostly too high, most of all in the magnets Fe and FeSn, at 1.7 and 2.6 times the measured."}, "notes": ["BoltzTraP2 interpolated the bands from 2772 irreducible k-points. The sums over the Fermi surface are at 300 K, without spin–orbit coupling. The plasma frequency is Drude's, unscreened. All electrons are taken to have one mean free path λ, which isn't calculated. Correlations that make electrons heavier are left out."], "structure": {"cell": {"a": 3.258, "c": 11.04}, "sites": [["Mg", "1a", 0, 0, 0], ["Mg", "2g", 0, 0, 0.2961], ["Au", "2h", 0.5, 0.5, 0.1483], ["Sn", "1d", 0.5, 0.5, 0.5]], "relaxed_in": "r²SCAN", "starting_structure": "a calculated one, made by putting other elements into a structure from the Materials Project or the Crystallography Open Database and relaxing it with the learned potential PET-OMat"}, "values": {"plasma_frequency_eV": 8.28, "rms_fermi_velocity_1e5_m_per_s": 13.2, "resistivity_times_mean_free_path_1e-16_ohm_m2": 9.85, "lowest_plasma_frequency_eV": 7.18, "highest_plasma_frequency_eV": 8.78, "resistivity_times_mean_free_path_along_best_axis_1e-16_ohm_m2": 8.96, "resistivity_times_mean_free_path_along_worst_axis_1e-16_ohm_m2": 12.3}, "ground_state": {"method": "r²SCAN", "program": "dft", "energy_above_hull_meV_per_atom": 56, "magnetic_order": "none"}, "notes_on_the_results": {"notes": ["The plasma frequency is 8.78 eV in the ab plane and 7.18 along c, with a root mean square of 8.28. On their own k-mesh, these sums have 0.29 states per eV and atom at the Fermi level.", "The resistivity times λ is 8.96 × 10⁻¹⁶ Ω m² in the ab plane and 12.3 along c, with a harmonic mean of 9.85."]}, "run_times": {"this_property": ["r²SCAN single point with band energies, 2 runs (6 atoms, 392 k-points): 11 s (bands at 72 k-points) and 15 s (bands at 180 k-points) on 4 vCPUs (AMD EPYC).", "r²SCAN single point with band energies, 8 runs (6 atoms, 392 k-points): from 8 s (bands at 424 k-points) to 21 s (bands at 1,386 k-points) on 16 vCPUs (AMD EPYC), summing to 1.7 min.", "BoltzTraP2, band interpolation and Boltzmann transport, 5 runs (6 atoms): from 9 s (4 bands, 180 irreducible k-points) to 64 s (5 bands, 2,772 irreducible k-points) on 4 vCPUs (AMD EPYC), summing to 1.8 min.", "Together these used 36 vCPU-minutes."]}}